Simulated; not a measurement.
{"formula": "In3AlN4", "space_group": "Cm", "property": "point defect", "of": {"defect": "N on In's site", "site": ["In", "2a", 0, 0, 0]}, "method": {"name": "r²SCAN supercell at one k-point, searched from several starting structures in PBEsol, corrected for its size, and set against HSE06's band edges", "program": "VASP 6.6.1, with our DFT code for the band edges and the permittivity, and pydefect 0.10.1 for the correction", "known_error": "This sort of defect wasn't checked systematically, but donors' levels deeper than 0.1 eV were 0.4 eV from measured ones on average, and anion vacancies' 0.6 eV; formation energies were 0.5 eV off for Schottky and Frenkel pairs, nearly all in halides, and a like calculation of neutral oxygen vacancies was 0.8 eV off."}, "notes": ["Charges from +2 to 0 were calculated, in a supercell of 72 atoms whose images lie 10.3 Å apart. There, at one mean-value k-point, away from Γ, VASP relaxed twelve defect structures with PBEsol, and then, with r²SCAN, the best at each charge that the defect held. A relaxation stops, often at its first step in the second functional, once it is predicted to gain under 4 meV more in the first or 8 meV in the second, and that gain is counted. One that runs out of steps may have up to 50 meV left. The size correction (after Kumagai and Oba) uses a static permittivity of 11.2 to 12.2 by axis. Of three sites it is on the one that is lowest at a charge of +2, by 0.82 and 0.85 eV in PBEsol. Its other charges were started only there, and on another site its levels may differ.", "Only the nearest neighbours are listed, so longer bonds may be left out."], "caution": "Some of these results are doubtful; see the notes after them.", "structure": {"cell": {"a": 12.596, "b": 3.421, "c": 5.952, "beta": 117.86}, "sites": [["In", "2a", 0, 0, 0], ["In", "2a", 0.2424, 0, 0.9055], ["In", "2a", 0.4867, 0, 0.4897], ["Al", "2a", 0.7442, 0, 0.4169], ["N", "2a", 0.1964, 0, 0.2227], ["N", "2a", 0.4326, 0, 0.0973], ["N", "2a", 0.6818, 0, 0.6555], ["N", "2a", 0.9157, 0, 0.5901]], "relaxed_in": "r²SCAN", "starting_structure": "an ordered model of a disordered alloy, made by putting other elements into a structure from the Materials Project or the Crystallography Open Database and relaxing it with the learned potential PET-OMat"}, "values": {"host_band_gap_eV": 1.41, "stable_charges": [2, 1], "further_charges_may_be_stable": true, "transition_levels": [{"charges": "+2/+1", "above_valence_band_eV": null, "below_conduction_band_eV": null}], "formation_energy_with_fermi_level_at_valence_band_top_eV": {"+2": 3.4, "+1": null}, "formation_energy_with_fermi_level_in_mid_gap_eV": 4.81, "growth_for_these_energies": {"chemical_potentials_from_elements_at_0_K_eV": {"N": -0.2, "In": 0.0}, "in_equilibrium_with": ["the phases into which the crystal would decompose, in its place", "elemental In", "solid AlN from the Materials Project"]}, "unpaired_electrons": {"+2": 0, "+1": 1}}, "ground_state": {"method": "r²SCAN", "program": "our DFT code", "energy_above_hull_meV_per_atom": 69, "magnetic_order": "none"}, "notes_on_the_results": {"notes": ["Aligned by the mean electrostatic potential, HSE06's valence-band top lies 0.52 eV below r²SCAN's, and its conduction-band bottom 0.14 eV above r²SCAN's, whose gap is 0.75 eV with the supercell's settings. Unless it is said below, a deep level stays put while those edges move, so its depth changes by that edge's shift.", "It isn't known whether the defect can turn negative.", "At a charge of +2, it has 3 N at 1.36 to 1.40 Å, where In had 4 N at 2.11 to 2.19 Å, and lies 0.7 Å off the site. At a charge of +1 the defect has the localised electron. 31% of its orbital is on one N, with 24% in all on three more N nearby. The first N's 3 bonds to N, of 1.36 to 1.40 Å, lengthen by 0.03 Å.", "By these energies the crystal can't form from N₂ at 1000 K and 1 bar (−1.03 eV for N), so, of the growths that its competing phases allow, the one that needs the least of that gas is taken, whether or not it is the best. These energies put the crystal 69 meV per atom above its competing phases of other formulas, so it is taken as level with them, which narrows the chemical potentials' range or fixes them.", "The following capture's numbers are only for information, and aren't settled, since the energy of one of its two charges isn't. At a charge of +1 the defect can capture a hole from the valence-band top, which frees 0.92 eV. The atoms then move, by 1.5 amu^½ Å in mass-weighted distance, and give 0.37 eV to phonons, so the emission peaks at 0.55 eV. Of that relaxation, 0.12 eV is the correction for the cell's size, mostly for the ions' polarisation beyond it. The motion and its forces are only those within the cell. By the forces that set off that motion, the phonons' mean energy is 75 meV, and so the Huang–Rhys factor is 4.9. That makes the band 0.39 eV wide at half its height in the cold, and 0.41 eV at 300 K. The two states' parabolas cross 0.21 eV up, which is the classical barrier to capture without light. Any error in HSE06's gap passes into these energies.", "These further numbers aren't settled. By r²SCAN's own states, at +2, +1 and 0, without the trapped one, (+1/0) lies 0.23 eV inside the conduction band.", "At a charge of +1 the electron is loosely trapped. In our tests such ones came out up to 1.1 eV deeper than in HSE06, so that charge's energy and levels aren't settled. A separate search, for the crystal's doping limits, found this defect lower, with a formation energy at the valence-band top of 3.15 eV at a charge of +3, though perhaps on another site. So a stable charge or a level may be missing or wrong here. Whether a charge more negative than +1 is stable isn't known, since that turns on an energy that this method can't give.", "These numbers aren't settled, and are only for information. With the Fermi level at the valence-band top, the formation energy came out at 4.32 eV at a charge of +1 and 5.72 eV or less at 0. A bound isn't a run's energy, but that of the next charge with a weakly bound carrier added. A localised carrier's energy is from an orbital of the distorted cell without it, and moves with its band edge from r²SCAN to HSE06. Counted from the valence-band top, the runs put the level (+2/+1) at 0.92 eV.", "No growth is in equilibrium with so unstable a crystal. Its own atoms' chemical potentials are on average 0.07 eV higher than those that are used, and one element's may be several times that, which would shift the formation energies, but not the levels.", "The remaining notes are on the crystal's structure and ground state.", "At its size, the gap in r²SCAN is typically 20 to 40% too narrow, by our tests, and can be under half the real one."]}, "run_times": {"this_property": ["Our DFT code, r²SCAN single point (8 atoms, 80 k-points): 5 s on 4 vCPUs (AMD EPYC).", "Our DFT code, HSE06 single point (8 atoms, 135 k-points): 39 s on 16 vCPUs (AMD EPYC).", "Our DFT code, r²SCAN single point with band energies (8 atoms, 225 k-points, bands at 4 k-points): 9 s on 4 vCPUs (AMD EPYC).", "Our DFT code, r²SCAN DFPT Γ-point phonons, permittivity and Born charges with their ground state (8 atoms, 384 k-points, 384-point k-mesh for the density and further k-points of its own for the field's response): 61 s on 16 vCPUs (AMD EPYC).", "pydefect, finite-size charge corrections, 16 runs: 2 to 3 s each on 4 vCPUs, summing to 35 s.", "Its runs, timed or not, include those on the perfect crystal, and any on an element, but not those behind its hull of competing phases."]}}